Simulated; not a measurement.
{"material": "amorphous La₀.₉Be₀.₁O₁.₄₅ on 4H-SiC", "family": "amorphous insulators on GaN and silicon carbide", "design": {"channel": "4H-SiC", "host": "La", "guest": "Be", "share": 0.1, "nitrogen": 0}, "what": "one cell of amorphous La₀.₉Be₀.₁O₁.₄₅", "formula": "Be4La34O55", "method": "Quenched from the melt with the learned potential PET-MAD, which also gave the vibrations, and relaxed with its cell in r²SCAN (our DFT code). The gap with vibrations is from one snapshot, so its difference from the gap at rest is noisy. A gap is at Γ. It passes over one filled level for every 20 anions, and up to as many empty ones that are spread over fewer than ten atoms. The optical permittivity is from r²SCAN in VASP.", "check_against_measurements": {"summary": "Barriers for holes were compared with 18 photoemission values from three groups, mostly of simple oxides on GaN. A change of insulator within one group's values was 0.63 eV off, against 1.03 eV for predicting no change, but among the metal oxides alone it was hardly better than predicting no change. Barriers for electrons failed the same check (1.6 eV off, no better than no change), and oxynitrides, the interface's own dipole and the other properties are unchecked.", "properties": {"barrier for holes": {"bar": "missed, with an error in a change of 0.63 eV, where 0.5 was allowed and predicting no change gives 1.03", "least_change_taken_as_resolved": "0.65 eV"}}, "failed": {"barrier for electrons": "an error in a change of 1.63 eV, against a bar of 0.50 and 1.60 for predicting no change"}}, "known_limit": "Against 12 measured cases on GaN and SiC, ten of this method's conduction edges were within about 0.8 eV, as often high as low. MgO's was about 3 eV too low, and that of an oxide of Al and Ti 1.5 eV too high. So a change in the barrier for electrons between insulators was no better than predicting none.", "caveats": ["By our own rule, a cell is partly crystallised if its cations' strongest Bragg peak is over half a perfect crystal's. Glassy ones have 0.15 to 0.4 of it, and some lie between.", "The hybrid's gaps of these glasses can miss those of real films by about 2 eV either way. Silica's is 9.9 eV against a measured 8.9 (Afanas'ev and Stesmans, 2000), and MgO's barriers on GaN are 2.3 eV for holes and 0.1 for electrons, against a measured 1.2 and 2.8 (Supardan and colleagues, 2019)."], "quench_ps": 14.1, "partly_crystallised": false, "density_g_cm3": 6.131, "optical_permittivity_zz": 4.312, "gap_ev": {"r2scan": 3.826, "hse06": 4.806, "dielectric_dependent_pbe0": 5.389, "dielectric_dependent_pbe0_with_vibrations": 5.174}, "cations": {"Be": {"anions_around": 3.75, "median_bond_angstrom": 1.648}, "La": {"anions_around": 6.529, "median_bond_angstrom": 2.457}}, "largest_force_left_ev_angstrom": 0.121, "structure_from_learned_potential": {"lattice_angstrom": [[11.531, 0.0, 0.0], [0.0, 11.531, 0.0], [0.0, 0.0, 11.531]], "sites_fractional": [["O", 0.2362, 0.8968, 0.2153], ["La", 0.7623, 0.0416, 0.7054], ["O", 0.3457, 0.8683, 0.8279], ["La", 0.1641, 0.8557, 0.689], ["O", 0.0498, 0.8011, 0.0661], ["O", 0.2419, 0.6713, 0.6153], ["O", 0.4317, 0.108, 0.3571], ["La", 0.5219, 0.2653, 0.4468], ["La", 0.6127, 0.8823, 0.9512], ["La", 0.0985, 0.2937, 0.158], ["O", 0.4423, 0.8664, 0.3626], ["O", 0.8936, 0.6059, 0.9408], ["La", 0.888, 0.7984, 0.5292], ["Be", 0.0185, 0.0377, 0.79], ["O", 0.6587, 0.053, 0.2264], ["O", 0.4487, 0.9282, 0.0667], ["O", 0.3171, 0.9324, 0.5763], ["La", 0.939, 0.4972, 0.3696], ["O", 0.888, 0.7358, 0.3338], ["La", 0.1537, 0.2568, 0.5907], ["La", 0.9236, 0.1413, 0.4129], ["O", 0.8998, 0.0628, 0.8618], ["O", 0.085, 0.7916, 0.494], ["O", 0.1318, 0.6881, 0.8309], ["O", 0.4797, 0.6585, 0.6933], ["La", 0.4517, 0.4251, 0.0944], ["O", 0.4644, 0.5424, 0.4728], ["O", 0.547, 0.2991, 0.2317], ["La", 0.7858, 0.8852, 0.2325], ["O", 0.7617, 0.239, 0.7608], ["La", 0.5724, 0.275, 0.8374], ["La", 0.9312, 0.2751, 0.8728], ["La", 0.778, 0.3787, 0.6096], ["O", 0.0994, 0.3836, 0.9777], ["O", 0.8915, 0.6742, 0.7142], ["O", 0.2779, 0.372, 0.1925], ["La", 0.4322, 0.0286, 0.7173], ["La", 0.0737, 0.5491, 0.6882], ["O", 0.161, 0.1257, 0.0477], ["Be", 0.8468, 0.5486, 0.8203], ["O", 0.4327, 0.239, 0.9975], ["O", 0.571, 0.3494, 0.6346], ["Be", 0.5969, 0.5269, 0.8939], ["O", 0.9679, 0.3155, 0.5418], ["O", 0.3808, 0.2154, 0.7479], ["La", 0.6754, 0.6822, 0.6845], ["O", 0.7079, 0.5219, 0.804], ["O", 0.9173, 0.445, 0.766], ["O", 0.6387, 0.7411, 0.2044], ["La", 0.0958, 0.5925, 0.0167], ["O", 0.07, 0.5584, 0.2176], ["O", 0.765, 0.4945, 0.2418], ["O", 0.3233, 0.3403, 0.4957], ["O", 0.9007, 0.223, 0.0662], ["La", 0.4025, 0.454, 0.6537], ["O", 0.9703, 0.9417, 0.6827], ["La", 0.2457, 0.2564, 0.8921], ["O", 0.7285, 0.8534, 0.7796], ["O", 0.633, 0.7737, 0.499], ["O", 0.7293, 0.2654, 0.4215], ["O", 0.9495, 0.0055, 0.2496], ["La", 0.365, 0.668, 0.855], ["La", 0.4754, 0.114, 0.1576], ["O", 0.1039, 0.5515, 0.4797], ["La", 0.7382, 0.6084, 0.0727], ["O", 0.2122, 0.4062, 0.7348], ["La", 0.6344, 0.6037, 0.3661], ["La", 0.2677, 0.9951, 0.3876], ["O", 0.2887, 0.6894, 0.0428], ["La", 0.9258, 0.8061, 0.8685], ["O", 0.5786, 0.6686, 0.9374], ["La", 0.7505, 0.2916, 0.2083], ["La", 0.9749, 0.031, 0.0515], ["O", 0.8037, 0.9767, 0.4778], ["O", 0.7811, 0.5603, 0.5091], ["La", 0.4176, 0.7613, 0.1955], ["O", 0.4564, 0.5663, 0.2366], ["O", 0.575, 0.0791, 0.5839], ["O", 0.5937, 0.0568, 0.8419], ["O", 0.0944, 0.9482, 0.8691], ["O", 0.2581, 0.6939, 0.3773], ["La", 0.6006, 0.973, 0.423], ["O", 0.4681, 0.47, 0.864], ["O", 0.0886, 0.1631, 0.769], ["O", 0.1191, 0.117, 0.4513], ["La", 0.2906, 0.4921, 0.354], ["La", 0.2354, 0.9058, 0.0089], ["Be", 0.1688, 0.6766, 0.4901], ["O", 0.799, 0.8669, 0.0324], ["La", 0.0845, 0.7655, 0.2678], ["O", 0.9463, 0.3091, 0.29], ["O", 0.6434, 0.4419, 0.0097], ["La", 0.4104, 0.7414, 0.5205]]}, "structure_after_r2scan": {"lattice_angstrom": [[11.112, -0.281, -0.255], [-0.281, 11.426, 0.273], [-0.255, 0.273, 12.048]], "sites_fractional": [["O", 0.2736, 0.9319, 0.191], ["La", 0.7712, 0.0433, 0.7084], ["O", 0.3905, 0.8657, 0.8496], ["La", 0.1317, 0.8711, 0.6586], ["O", 0.0577, 0.8092, 0.0487], ["O", 0.2229, 0.7049, 0.5953], ["O", 0.4212, 0.1072, 0.3613], ["La", 0.4267, 0.2989, 0.3862], ["La", 0.6056, 0.8698, 0.9385], ["La", 0.0993, 0.2777, 0.1673], ["O", 0.4911, 0.8714, 0.3682], ["O", 0.8752, 0.5995, 0.9405], ["La", 0.8708, 0.7497, 0.4866], ["Be", 0.042, 0.0591, 0.7823], ["O", 0.6685, 0.0857, 0.2361], ["O", 0.5044, 0.9164, 0.0937], ["O", 0.3072, 0.9551, 0.5779], ["La", 0.9348, 0.4784, 0.3625], ["O", 0.87, 0.7128, 0.2894], ["La", 0.1395, 0.2438, 0.5912], ["La", 0.9321, 0.091, 0.4112], ["O", 0.9214, 0.0562, 0.8571], ["O", 0.0763, 0.8469, 0.4593], ["O", 0.1379, 0.6737, 0.8362], ["O", 0.4803, 0.6482, 0.7013], ["La", 0.4362, 0.4261, 0.1087], ["O", 0.4252, 0.5784, 0.4776], ["O", 0.5335, 0.2959, 0.2248], ["La", 0.7363, 0.8862, 0.2317], ["O", 0.768, 0.2399, 0.7668], ["La", 0.594, 0.2685, 0.8764], ["La", 0.9514, 0.2732, 0.8737], ["La", 0.7773, 0.3517, 0.5986], ["O", 0.1386, 0.3913, 0.9974], ["O", 0.9393, 0.7341, 0.677], ["O", 0.2782, 0.3484, 0.2423], ["La", 0.4296, 0.0338, 0.726], ["La", 0.0687, 0.5533, 0.6678], ["O", 0.1375, 0.132, 0.0503], ["Be", 0.8246, 0.5102, 0.8533], ["O", 0.4351, 0.2217, 0.0075], ["O", 0.5751, 0.3815, 0.5182], ["Be", 0.5887, 0.5157, 0.9187], ["O", 0.9895, 0.3642, 0.5524], ["O", 0.4279, 0.2455, 0.7483], ["La", 0.6865, 0.6727, 0.7109], ["O", 0.6844, 0.4853, 0.8194], ["O", 0.9131, 0.4557, 0.779], ["O", 0.6231, 0.7085, 0.2178], ["La", 0.1002, 0.5881, 0.0171], ["O", 0.0752, 0.5551, 0.2143], ["O", 0.7528, 0.4739, 0.2563], ["O", 0.2829, 0.3698, 0.5033], ["O", 0.8821, 0.2273, 0.0486], ["La", 0.4201, 0.4483, 0.6424], ["O", 0.0008, 0.0416, 0.648], ["La", 0.2726, 0.2923, 0.8844], ["O", 0.747, 0.8437, 0.7936], ["O", 0.651, 0.718, 0.5273], ["O", 0.7694, 0.1605, 0.5242], ["O", 0.9571, 0.9724, 0.2425], ["La", 0.3568, 0.6536, 0.8522], ["La", 0.4583, 0.0916, 0.1648], ["O", 0.0649, 0.6141, 0.4562], ["La", 0.7439, 0.6154, 0.1021], ["O", 0.2279, 0.4307, 0.7298], ["La", 0.6152, 0.5695, 0.3906], ["La", 0.2512, 0.9803, 0.3837], ["O", 0.2954, 0.6927, 0.0407], ["La", 0.9381, 0.7999, 0.8712], ["O", 0.5878, 0.6546, 0.9409], ["La", 0.7415, 0.2847, 0.1827], ["La", 0.9566, 0.025, 0.0547], ["O", 0.7888, 0.9299, 0.4218], ["O", 0.8044, 0.5385, 0.4992], ["La", 0.417, 0.7631, 0.2151], ["O", 0.4286, 0.549, 0.2543], ["O", 0.5733, 0.9718, 0.6206], ["O", 0.6009, 0.0622, 0.8469], ["O", 0.1164, 0.9478, 0.8373], ["O", 0.25, 0.7416, 0.368], ["La", 0.6099, 0.0315, 0.4395], ["O", 0.4469, 0.4603, 0.8939], ["O", 0.1163, 0.1882, 0.7871], ["O", 0.1372, 0.1368, 0.4237], ["La", 0.2539, 0.5288, 0.3617], ["La", 0.2466, 0.8997, 0.9943], ["Be", 0.1559, 0.7253, 0.4735], ["O", 0.7936, 0.8544, 0.0451], ["La", 0.0583, 0.7791, 0.2482], ["O", 0.9279, 0.276, 0.2914], ["O", 0.6401, 0.4355, 0.0319], ["La", 0.4303, 0.7693, 0.5378]]}, "run_times": ["r²SCAN and HSE06 on the channel's crystal in our DFT code (8 atoms): 8 s on 16 vCPUs (Intel Xeon).", "melt, quench and vibrations of the glass with PET-MAD, 6 runs (93 atoms): 639 to 1,946 s each on 4 vCPUs (AMD EPYC, Intel Xeon).", "r²SCAN relaxation of the glass in our DFT code, 6 runs (93 atoms): 213 to 962 s each on 16 vCPUs (AMD EPYC).", "levels of the glass in our DFT code, once with HSE06 and twice with dielectric-dependent PBE0, 6 runs (93 atoms): 287 to 859 s each on 16 vCPUs (AMD EPYC, Intel Xeon).", "melt and quench of the insulator on the channel with PET-MAD, 10 runs (268 atoms): 669 to 3,653 s each on 16 vCPUs (AMD EPYC, Intel Xeon).", "r²SCAN relaxation of the stack in our DFT code, 10 runs (364 atoms): 246 to 548 s each on 16 vCPUs (AMD EPYC, Intel Xeon)."]}